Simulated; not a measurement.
{"formula": "BP3N6", "space_group": "P2_1/c", "property": "refractive index and optical absorption", "method": {"name": "r²SCAN by independent particles, moved to HSE06's gap, without excitons, local fields, phonons or spin–orbit coupling", "program": "dft", "known_error": "In our tests on 54 crystals with direct gaps over 1.2 eV, it missed the refractive index measured below the gap by 3% on average, while Abbe numbers were about a quarter too high, and absorption near the edge was often only half the measured."}, "notes": ["Coordinates of k are in the reciprocal axes of the conventional cell.", "The remaining notes are on the crystal's structure and ground state.", "The gap in r²SCAN is typically 20 to 30% too narrow, by our tests."], "values": {"refractive_index_at_long_wavelengths": 2.03, "electronic_permittivity": 4.11, "refractive_index_at_589_nm": 2.06, "refractive_index_at_589_nm_by_polarisation": {"at 5° from c": 2.03, "along b": 2.05, "nearly perpendicular to the bc plane": 2.09}, "birefringence_at_long_wavelengths": 0.053, "birefringence_at_589_nm": 0.055, "abbe_number": 51, "onset_of_direct_absorption_at_1_per_μm_eV": 6.07, "onset_above_band_gap_eV": 0.09, "onset_of_direct_absorption_at_10_per_μm_eV": 6.59, "direct_absorption_at_589_nm_per_μm": 0, "efficiency_of_an_ideal_solar_cell_0.5_μm_thick_by_direct_absorption_percent": 0.0}, "structure": {"cell": {"a": 5.045, "b": 4.551, "c": 17.39, "beta": 106.4}, "sites": [["B", "4e", 0.2147, 0.0911, 0.3766], ["P", "4e", 0.0441, 0.0947, 0.2058], ["P", "4e", 0.2157, 0.6133, 0.036], ["P", "4e", 0.4602, 0.0888, 0.1181], ["N", "4e", 0.0548, 0.5543, 0.7946], ["N", "4e", 0.0757, 0.0154, 0.443], ["N", "4e", 0.2255, 0.068, 0.8578], ["N", "4e", 0.2878, 0.5559, 0.5372], ["N", "4e", 0.3298, 0.0498, 0.1902], ["N", "4e", 0.4909, 0.0566, 0.5947]], "relaxed_in": "r²SCAN", "starting_structure": "a calculated one from the Open Quantum Materials Database"}, "ground_state": {"method": "r²SCAN", "program": "dft", "energy_above_hull_meV_per_atom": 11, "magnetic_order": "none"}, "notes_on_the_results": {"notes": ["Every transition is moved up by 0.92 eV, which makes the least direct gap 6.00 eV, as in HSE06. The band gap in HSE06 is 5.98 eV, and without phonons nothing is absorbed between the two.", "The transition across r²SCAN's least direct gap, at a point near k = (0.1, 0.43, −0.52), is weak: its Kane energy 2|p|²/m is 0.08 eV, as a mean over polarisations. The first transition at that point whose mean Kane energy is 1 eV or more lies 0.73 eV higher.", "Some polarisation reaches 1 per μm at 6.03 eV, and at 6.35 eV all of them do, a spread of 0.31 eV. The first polarisation lies at 27° from a and the last at 50° from c, 83° apart.", "Up to 13 eV, the mean ε₂, smoothed, has a peak of 5.8 at 11.4 eV.", "The onsets share the error of HSE06's gap. In our tests on crystals other than halides to which it gave 4 to 6 eV, HSE06 missed 14 measured band gaps by 0.4 eV on average, nearly always too narrow, and 28 edges of absorption by as much, either way."]}, "run_times": {"this_property": ["HSE06 single point with band energies (40 atoms, 18 k-points, bands at 8 k-points): 32 s on 16 vCPUs (AMD EPYC).", "r²SCAN single point with independent-particle optics, 2 runs (40 atoms, 50 k-points): 17 s (1 k-point for the optics, 65 empty bands) and 2.9 min (95 empty bands) on 16 vCPUs (AMD EPYC).", "Together these used 59 vCPU-minutes."]}}